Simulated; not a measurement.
{"material": "amorphous Sn₅₇In₂₀Si₁₄Zn₉ oxide", "nominal_atomic_percent": {"In": 7.12, "O": 64.41, "Si": 4.98, "Sn": 20.28, "Zn": 3.2}, "how_its_cells_were_made": "The learned potential PET-MAD-S 1.6 cooled 6 melts of about 99 atoms (starting temperature 3300 to 3900 K) at 72 to 86 K/ps, with its pressure corrected to DFT's, to 45% of their starting temperature, and then to 300 K in a few ps. VASP, in r²SCAN+rVV10 without spin, then relaxed each glass's atoms and volume at 0 K. Springs kept the hot anions from pairing. So fast a quench leaves more disorder than a real glass has, and the composition may really crystallise or unmix.", "cell": "Number 3 of 6. One cell's values scatter about the glass's.", "atoms_in_the_cell": {"In": 8, "O": 65, "Si": 5, "Sn": 20, "Zn": 3}, "structure": {"method": "A learned potential's quench, last relaxed in r²SCAN+rVV10 by our DFT code.", "cubic_cell_side_angstrom": 10.931, "positions_angstrom": {"In": [[9.47, 2.81, 0.07], [8.15, 0.8, 3.14], [7.2, 0.91, 8.13], [7.5, 9.35, 0.23], [5.92, 8.52, 8.13], [10.41, 3.71, 3.43], [2.62, 9.05, 8.24], [2.29, 1.91, 1.79]], "O": [[3.73, 9.83, 2.0], [6.33, 10.53, 9.95], [9.13, 0.11, 7.88], [4.16, 7.45, 8.51], [1.47, 0.05, 1.01], [6.14, 7.42, 6.46], [3.88, 3.94, 2.02], [6.89, 10.04, 7.12], [8.93, 7.08, 2.22], [3.71, 6.93, 1.58], [6.06, 4.93, 5.82], [0.53, 7.54, 5.27], [8.53, 5.05, 6.27], [4.63, 1.61, 5.77], [9.68, 4.41, 1.6], [5.8, 3.38, 3.94], [6.08, 0.81, 2.97], [2.39, 10.89, 4.34], [8.81, 2.46, 4.17], [7.93, 10.17, 4.49], [9.65, 9.85, 10.62], [2.29, 5.89, 10.07], [0.84, 10.32, 8.62], [8.03, 2.46, 9.42], [7.53, 2.65, 6.8], [5.06, 9.35, 4.43], [4.17, 1.46, 0.74], [8.7, 7.85, 5.09], [7.46, 5.49, 0.78], [9.57, 1.32, 1.5], [2.58, 8.93, 6.18], [2.3, 5.76, 6.99], [1.56, 8.4, 1.13], [4.1, 6.03, 4.97], [3.68, 1.85, 3.33], [10.62, 5.48, 7.6], [6.4, 8.57, 1.86], [4.54, 4.6, 10.1], [10.87, 9.66, 3.21], [9.39, 8.18, 7.5], [1.73, 3.3, 0.27], [1.69, 3.82, 8.59], [0.09, 1.93, 9.64], [1.13, 7.75, 8.77], [10.66, 10.5, 5.9], [6.71, 2.84, 0.81], [6.18, 7.03, 3.85], [8.51, 9.91, 2.0], [1.49, 5.77, 1.93], [0.78, 2.19, 3.16], [2.51, 7.91, 3.56], [8.13, 5.0, 3.53], [4.12, 3.75, 7.35], [4.13, 10.68, 8.12], [9.6, 4.52, 9.73], [5.4, 1.92, 8.91], [2.36, 3.58, 5.18], [3.24, 9.7, 10.4], [10.92, 4.91, 5.01], [7.19, 7.86, 9.72], [2.78, 1.63, 9.38], [10.42, 2.79, 7.03], [1.8, 1.52, 6.77], [9.92, 7.14, 10.17], [7.13, 4.95, 8.82]], "Si": [[5.67, 6.46, 5.32], [2.54, 9.7, 0.93], [8.5, 5.52, 2.05], [2.13, 7.22, 2.14], [1.54, 2.66, 9.7]], "Sn": [[3.02, 5.02, 0.71], [7.53, 3.76, 5.04], [4.47, 0.36, 10.07], [4.32, 3.9, 5.27], [5.29, 2.5, 2.17], [6.23, 3.5, 9.94], [8.73, 9.66, 6.26], [8.85, 3.86, 7.89], [4.42, 0.22, 4.23], [0.03, 0.87, 7.57], [9.93, 6.53, 5.99], [4.7, 8.21, 2.85], [3.68, 1.71, 7.52], [3.53, 5.5, 8.51], [10.46, 8.82, 9.09], [1.04, 4.2, 6.65], [7.86, 8.38, 3.34], [1.13, 9.42, 4.82], [10.45, 10.41, 1.47], [8.23, 6.17, 10.02]], "Zn": [[2.51, 7.07, 5.58], [1.78, 1.74, 4.75], [0.45, 5.98, 9.38]]}}, "density": {"method": "The volume that VASP's r²SCAN+rVV10 gave after the learned potential's quench.", "known_error": "It was 4% from the measured density (root mean square) in 45 oxide glasses and dense films.", "g_per_cm3": 5.94}, "thermal_conductivity": {"method": "Calculated by the harmonic theory of Allen and Feldman, in r²SCAN+rVV10 without spin, by our plane-wave PAW DFT code. That relaxed the cell's atoms again at its volume, to 0.003 eV/Å, and found its force constants by perturbation theory, at 500 eV and Γ. They were interpolated to 4×4×4 wavevectors, with the long-ranged forces of the Born charges. A mode's diffusivity sums its couplings to the others by the heat flux, and we gave that sum's delta function a Gaussian's standard deviation of 1.1 meV, which is four spacings of the lower half of the modes. The modes have Bose–Einstein statistics, and the structure is frozen at every temperature. Anharmonicity, the long free paths of sound waves, any electrons' heat and a film's interfaces are left out.", "known_error": "It usually reads low, and it failed its check on films. For about 55 bulk oxide glasses at room temperature, it gave a median 0.8 of the measured value, and 0.65 to 1.1 for eight in ten. About a quarter of those were measured as diffusivities, which we multiplied by our own heat capacities. For 19 oxide and nitride films the median was 0.8 too, but that range was 0.5 to 1.6, and it predicted the changes between one laboratory's films no better than assuming none. In–Zn and In–Ga–Zn oxides read 0.45 to 0.75, and no oxide of Hf or Zr could be checked. Other temperatures are nearly unchecked, and the cold values can be much lower still, as Si₃N₄'s was at 100 K.", "at_300_k_w_per_m_k": 0.691, "along_x_y_and_z_at_300_k_w_per_m_k": [0.658, 0.748, 0.668], "by_temperature_w_per_m_k": {"100 K": 0.393, "150 K": 0.514, "200 K": 0.595, "250 K": 0.652, "300 K": 0.691, "400 K": 0.74, "500 K": 0.767, "600 K": 0.784}}, "dielectric_response": {"method": "Perturbation theory in r²SCAN+rVV10 by our DFT code, on a shifted 2×2×2 mesh, with the ions' part from the harmonic modes at Γ. One soft mode can dominate that part in a cell.", "known_error": "These weren't themselves checked against measurements. In 356 oxide cells both constants were a median 2% above those of a method in VASP, whose static constant erred by about 25% against measured oxides. That one was 1.6 to 1.8 times too high for five of nine films with much La or Zr, and only 0.4 to 0.6 of the four highest measured constants, those of Nb₂O₅, SrTa₂O₆, LaLuO₃ and a bismuth borate.", "electronic_dielectric_constant": 3.97, "static_dielectric_constant": 13.0, "mean_born_charges_e": {"In": 3.33, "O": -2.0, "Si": 3.19, "Sn": 4.04, "Zn": 2.19}}, "run_times": ["r²SCAN+rVV10 relaxation, perturbation theory with a field and Allen–Feldman sums in our DFT code (101 atoms): 628 s on 16 vCPUs (AMD EPYC)."]}